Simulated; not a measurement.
{"formula": "NaMgF3", "space_group": "Pnma", "property": "relaxed structure and ground state", "method": {"name": "AM05", "program": "VASP 6.6.1", "in_general": "The crystal is relaxed with density functional theory in VASP, a plane-wave PAW code, using AM05, a GGA functional, with spin. DFT starts from a learned potential's guess (PET-MAD or PET-OMat) where that lies near the starting structure, and from the starting structure too where the guess goes far. A few collinear magnetic orders are tried wherever a moment survives, and the relaxation keeps the starting symmetry unless such an order lowers it. All this is at 0 K, for perfectly ordered crystals, without zero-point energy, spin–orbit coupling, a Hubbard U or long-range dispersion forces. VASP gives the energies, forces and stresses, and our own optimiser moves the atoms and the cell, with the stress corrected for the finite cutoff."}, "values": {"volume_Å3_per_atom": 11.56, "density_g_per_cm3": 3.0, "band_gap_eV": 6.88, "least_direct_gap_eV": 6.88, "magnetic_order": "none"}, "structure": {"cell": {"a": 5.54, "b": 7.727, "c": 5.4}, "sites": [["Na", "4c", 0.0469, 0.25, 0.488], ["Mg", "4a", 0, 0, 0], ["F", "4c", 0.4707, 0.25, 0.5901], ["F", "8d", 0.2064, 0.5473, 0.7041]], "relaxed_in": "AM05", "starting_structure": "a measured one from the Crystallography Open Database", "before_relaxation": {"space_group": "Pnma", "cell": {"a": 5.489, "b": 7.669, "c": 5.362}, "sites": [["Na", "4c", 0.044, 0.25, 0.4906], ["Mg", "4a", 0, 0, 0], ["F", "4c", 0.4727, 0.25, 0.5863], ["F", "8d", 0.2041, 0.547, 0.703]]}}, "measured": ["Measured at 300 K: a = 5.489 Å, b = 7.669 Å and c = 5.362 Å (Mitchell et al., Physics and Chemistry of Minerals, 2007; COD 9010943). The relaxed volume is 2.4% larger. In the measured cell, the relaxed fractional coordinates put every atom within 0.03 Å of its measured place."], "notes_on_the_results": {"notes": ["Relaxed NaMgF₃: space group Pnma, 20 atoms in the primitive cell, 11.56 Å³ per atom, 3.00 g/cm³", "Neighbours: Na has 8 F at 2.32 to 2.72 Å [2 more F at 3.15 to 3.24 Å]. Mg has 6 F at 2.00 Å [MgF₆ octahedron]. F1 has 2 Mg at 2.00 Å (150° apart) and 2 Na at 2.32 and 2.41 Å. F2 has 2 Mg at 2.00 Å (151° apart) and 3 Na (1 at 2.34, 1 at 2.58 and 1 at 2.72 Å). The shortest Na–Mg distance is 3.17 Å, Na–Na 3.78 Å and Mg–Mg 3.86 Å.", "Elemental F couldn't be calculated in AM05, so there is no formation energy.", "Magnetism: no moments survive from a start with parallel spins.", "Band gap (AM05): 6.88 eV, direct, at Γ."]}, "run_times": {"this_calculation": ["The learned potential PET-MAD, first guess at the structure, which DFT may not use (20 atoms): 10 s on 4 vCPUs (AMD EPYC).", "VASP, AM05 single point, 2 runs (20 atoms): 36 s (24 k-points, spin-polarised, light settings) and 52 s (96 k-points) on 32 vCPUs (Intel Xeon).", "The learned potential PET-OMat, finite-difference Hessian to precondition DFT's relaxation (20 atoms): 12 s on 4 vCPUs (AMD EPYC).", "VASP, AM05 relaxation (20 atoms, 24 k-points, 3 steps): 56 s on 32 vCPUs (Intel Xeon).", "VASP, AM05 single point with band energies (20 atoms, 36 k-points, bands at 76 k-points): 82 s on 32 vCPUs (Intel Xeon).", "Together these used 2.0 vCPU-hours."]}}